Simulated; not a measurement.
{"property": "XPS core-level shifts at a defect", "host": "quartz-type GeO₂", "formula": "GeO2", "space_group": "P3_121", "defect": "Hf on a site of Ge next to a vacancy of Ge", "symbol": "Hf_Ge–v_Ge(0)", "charge": 0, "series": ["Core-level shifts of Hf in quartz-type GeO₂", "Core-level shifts of the host's atoms around a guest on a site of Ge next to a vacancy of Ge in quartz-type GeO₂"], "method": "Every value is calculated by DFT, and not measured, in the plane-wave PAW program VASP 6.6.1. The cell has 126 sites, on a lattice from r²SCAN in our DFT code, with one mean-value k-point, a cutoff of 410 eV, a finer grid for the density than usual and the PAW files Ge_d_GW, Hf_sv_GW and O. The start is the lowest state of this charge in an earlier search of many sites, shapes and spins, in r²SCAN and HSE06. Its relaxation is in the meta-GGA r²SCAN, as a closed shell. That state's bonds, charges and core levels are used to choose at most three atoms, within 5.5 Å of the defect. On that structure, r²SCAN, the screened hybrid HSE06 and the GGA PBEsol give each one's binding energy as the difference of two total energies (ΔSCF), without and with a whole core hole. Its electron leaves the cell, the valence electrons relax, and the atoms and the other core electrons are held. The hole has no spin, and there is no spin–orbit coupling. Such an energy holds a constant of the PAW file, so only its shift is given, from a reference in the same supercell. Our own code aligns each cell with the perfect one by its far atoms' core levels, and takes out the potential of a charged defect's images, as Kumagai and Oba's point charges (Phys. Rev. B 89, 195205) in the crystal's calculated static permittivity. Bader charges are from critic2, with the smooth valence density summed in the whole density's basins, so they can differ from all-electron ones. The warm-ups start from neutral atoms' density, which in a charged cell draws a harmless warning from VASP's mixer (BRMIX).", "definitions": "A positive shift is to a higher binding energy. It's that between two peaks of one sample, with one Fermi level, in the limit of few defects. A defect that moves the Fermi level also moves all the peaks together, which isn't counted. A charged defect's own potential is counted, with no screening by free carriers or by a nearby defect of the other sign. The initial-state part is from the Kohn–Sham core level in the ground state, and the screening part is the rest, which is negative where the electrons screen the hole better than at the reference. The final state is the one that an SCF with a closed shell reached, and there are no satellites, widths or intensities. Few atoms lie beside a dilute defect, so a shift doesn't show that its peak could be seen. A small v is a vacancy.", "lab_check": "This method missed its lab check, whose mark was a mean miss of 25%. On 36 shifts of a host's atom with one or two known bonds changed, r²SCAN's mean miss was 0.63 eV, or 56% of the measured shifts' mean size (59% in HSE06 and 52% in PBEsol). Of the 34 that were measured at 0.3 eV or more, it gave 33 the right sign and 1 almost no shift, but it gave the smaller shift of Si–H in silicon the wrong sign. All are lines of O, C, Si, Ge or As, so no metal's line was checked, and none was measured at a lone defect in a bulk crystal. They are of the same bond at a surface, at an interface or in a film, where its strain, screening and charge differ. Our shift was too large in 13 of the 14 where our defect was charged (mostly O–H), and too small in 15 of the 22 where it was neutral. On 6 shifts between two forms of a guest, mostly in heavily doped or implanted samples, r²SCAN's mean miss was 2.55 eV (89%), with every sign right. Most of that miss is from two shifts in SiO₂ between forms of opposite charge, which it made about 2.5 times too large.", "known_error": "In our tests in r²SCAN, a cell about twice as large moved 35 shifts at 16 charged defects by a mean 0.02 eV (1.5% of their mean size) and at most 0.08, and 12 shifts at 6 neutral ones by a mean 0.04 eV (6%) and at most 0.15, at a deep defect in silicon. A cutoff of 600 eV with harder PAW files for the light elements moved 20 shifts by a mean 0.01 eV (0.7%). Like atoms' core levels in the perfect cells differ by up to 0.04 eV, and mostly by under 0.01, so a shift of under 0.1 eV means little. Searching 61 defects again, with three times the random moves, found a lower state at 7 of their 183 stable charges (4%).", "notes": ["In our tests on a few gas molecules, this PAW file for Hf, with its frozen core, made Hf 4f shifts from the HfO₂ molecule's line about 0.3 eV (19%) larger than all-electron ΔSCF's in PySCF."], "lines": [{"line": "Hf 4f", "atom": "Hf3", "which": "the defect's own Hf", "neighbours_in_r²SCAN": "5 O at 1.94 to 2.74 Å", "Bader_charge_in_r²SCAN_e": 2.63, "against": "the line of Hf_Ge(0) in the same crystal", "shift_eV": {"r²SCAN": 0.39, "HSE06": 0.42, "PBEsol": 0.34}, "agreement_between_methods": "The three methods agree on the sign. They span 0.08 eV, or 21% of their mean size.", "parts_in_r²SCAN_eV": {"initial_state": 0.51, "screening": -0.12}, "alignment_and_images_included_in_r²SCAN_eV": -0.09, "reference_sites_in_r²SCAN": [{"neighbours": "4 O at 1.94 Å", "Bader_charge_e": 2.58}]}, {"line": "O 1s", "atom": "O2", "which": "part of the defect itself, on no site of O's own or sharing one", "neighbours_in_r²SCAN": "2 O at 1.41 to 1.50 Å and 1 Hf at 2.74 Å", "Bader_charge_in_r²SCAN_e": -0.1, "against": "the line of O in the perfect crystal", "note": "With the hole the lowest empty level lies only 0.14 eV in PBEsol above the highest filled one, at this k-point. So some charge may have fallen towards that hole, or another final state may lie close by, and this shift is less sure.", "shift_eV": {"r²SCAN": 3.7, "HSE06": 3.85, "PBEsol": 3.6}, "agreement_between_methods": "The three methods agree on the sign. They span 0.25 eV, or 7% of their mean size.", "parts_in_r²SCAN_eV": {"initial_state": 3.87, "screening": -0.17}, "alignment_and_images_included_in_r²SCAN_eV": -0.02, "reference_sites_in_r²SCAN": [{"neighbours": "2 Ge at 1.75 to 1.76 Å", "Bader_charge_e": -1.26}]}, {"line": "O 1s", "atom": "O9", "which": "of the O at and around the defect, the one with the largest negative initial-state shift, which is on or near a site of its own, 2.0 Å from the nearest part of the defect", "neighbours_in_r²SCAN": "1 Ge at 1.72 Å and 1 Hf at 2.01 Å", "Bader_charge_in_r²SCAN_e": -1.27, "against": "the line of O in the perfect crystal", "shift_eV": {"r²SCAN": -1.18, "HSE06": -1.22, "PBEsol": -1.12}, "agreement_between_methods": "The three methods agree on the sign. They span 0.10 eV, or 9% of their mean size.", "parts_in_r²SCAN_eV": {"initial_state": -1.01, "screening": -0.17}, "alignment_and_images_included_in_r²SCAN_eV": -0.02, "reference_sites_in_r²SCAN": [{"neighbours": "2 Ge at 1.75 to 1.76 Å", "Bader_charge_e": -1.26}]}], "structure_in_r²SCAN": {"shape": "One O lies between the sites, with 1 Ge at 1.73 Å and 1 Hf at 1.96 Å. One O lies 0.97 Å from a 4-fold site of Ge, with 2 O at 1.41 to 1.50 Å and 1 Hf at 2.74 Å. One Hf lies between the sites, with 5 O at 1.94 to 2.74 Å. A 4-fold site of Ge is empty, 1.41 Å from the O, 3.52 Å from the O and 1.11 Å from the Hf. A 2-fold site of O is empty, 1.35 Å from the O, 4.46 Å from the O and 2.75 Å from the Hf. A 2-fold site of O is empty, 1.54 Å from the O, 1.86 Å from the O and 1.28 Å from the Hf.", "largest_force_eV_per_Å": 0.03, "triplet_above_the_closed_shell_at_this_structure_and_k_point_eV": 2.74, "nearest_and_most_shifted_atoms": {"columns": "atom, x, y and z (Å from the defect's middle), Bader charge (e), and initial-state shift (eV; Ge 2p, Hf 4f and O 1s) from its own site in the perfect crystal, or for one of the defect's own atoms from its reference", "rows": ["O1 -0.437 0.799 0.228 -1.27 -0.83", "O2 0.551 -1.774 1.726 -0.10 +3.87", "Hf3 0.532 -0.598 -0.754 +2.63 +0.51", "O4 0.216 -3.103 1.396 -0.55 +1.96", "O5 1.987 -1.794 2.172 -0.62 +1.58", "Ge6 -1.470 1.973 0.971 +2.54 -0.27", "O7 -0.756 -0.730 -2.221 -1.25 -0.54", "O8 1.833 0.528 -1.643 -1.23 -0.63", "O9 1.694 -2.237 -0.729 -1.27 -1.01", "O10 -2.327 3.212 0.088 -1.29 -0.20", "O11 -0.898 -0.305 3.340 -1.27 -0.16", "Ge12 2.489 -0.144 2.735 +2.48 +0.40", "Ge13 0.094 -4.272 2.810 +2.49 +0.31", "O14 -2.817 1.060 1.638 -1.26 -0.32", "O15 -0.535 2.700 2.269 -1.27 -0.26", "O16 -0.512 2.705 -3.378 -1.26 -0.01"]}, "references": {"Hf_Ge(0)": "One Hf lies on a 4-fold site of Ge, with 4 O at 1.94 Å."}, "primitive_cell_Å": ["4.9873 0.0000 0.0000", "-2.4936 4.3191 0.0000", "0.0000 0.0000 5.6746"], "supercell_matrix": [[0, 1, -2], [2, -1, 0], [-3, -2, 0]], "nearest_image_Å": 12.4}, "run_times": ["r²SCAN relaxation in VASP, with core levels and a triplet's single point, 2 runs (125 to 126 atoms): 1,270 to 1,334 s each on 16 vCPUs (AMD EPYC).", "r²SCAN relaxation of the perfect cell in VASP, with core levels (126 atoms): 855 s on 16 vCPUs (AMD EPYC).", "r²SCAN single point in VASP, and its Bader charges in critic2, 3 runs (125 to 126 atoms): 422 to 512 s each on 16 vCPUs (AMD EPYC).", "r²SCAN single points without a core hole and with each, in VASP, from a semilocal warm-up, 3 runs (125 to 126 atoms): 599 to 1,184 s each on 16 vCPUs (AMD EPYC, Intel Xeon).", "HSE06 single point without a core hole, in VASP, from a semilocal warm-up, 3 runs (125 to 126 atoms): 1,327 to 1,897 s each on 16 vCPUs (AMD EPYC).", "HSE06 single point with a core hole, in VASP, from a semilocal warm-up, 5 runs (125 to 126 atoms): 1,182 to 1,567 s each on 16 vCPUs (AMD EPYC, Intel Xeon).", "PBEsol single points without a core hole and with each, in VASP, from a semilocal warm-up, 3 runs (125 to 126 atoms): 282 to 1,338 s each on 16 vCPUs (AMD EPYC).", "PBEsol single point without a core hole, in VASP, from a semilocal warm-up (126 atoms): 123 s on 16 vCPUs (AMD EPYC)."]}